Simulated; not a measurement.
{"formula": "MgNb2O6", "space_group": "P4_2/mnm", "property": "Seebeck coefficient against doping and temperature", "of": {"carriers": "electrons"}, "method": {"name": "Boltzmann equation at a constant relaxation time, on r²SCAN's bands with spin–orbit coupling", "program": "The DFT code and BoltzTraP2 26.3.1", "known_error": "In our only tests with gaps over 1 eV in r²SCAN, on three oxides and TiCoSb, whose gaps reach 2.2 eV, it fell short of all 14 measured coefficients, typically by a third. Our checks add no k-points between the lines that a note describes, so a value can occasionally be off by several times what they show, above all where many bands cross near an edge, as in a supercell."}, "notes": ["Each mass is that of one parabolic band with as many electrons and the same conductivity or Seebeck coefficient.", "The values without an axis are for grains of all orientations side by side.", "While one sign of carrier conducts, the coefficient depends on how the relaxation time changes with energy, and not on its length. The second set of values has scattering in proportion to the density of states, which in doped crystals missed measurements by more, nearly always falling short, and sometimes had the wrong sign.", "Doping only moves the Fermi level in the static crystal's bands, which is crude at 10²¹ per cm³. Phonon drag and polarons are left out, and whether the crystal can be so doped or so heated isn't calculated.", "The remaining notes are on the crystal's structure and ground state.", "The gap in r²SCAN is typically 20 to 30% too narrow, by our tests."], "caution": "Some of these results are doubtful; see the notes after them.", "values": {"net_doping_per_cm3": [1e+18, 1e+19, 1e+20, 1e+21], "seebeck_coefficient_microvolt_per_K": {"300 K": [-673, -474, -277, -89], "600 K": [-735, -537, -338, -143], "900 K": [-769, -570, -372, -174]}, "seebeck_coefficient_with_scattering_by_density_of_states_microvolt_per_K": {"300 K": [-664, -466, -271, -87], "600 K": [-728, -530, -332, -134], "900 K": [-756, -558, -359, -158]}, "seebeck_coefficient_by_axis_microvolt_per_K": {"a": {"300 K": [-673, -474, -278, -97], "600 K": [-747, -549, -351, -159], "900 K": [-786, -588, -390, -193]}, "c": {"300 K": [-673, -474, -276, -84], "600 K": [-727, -529, -330, -131], "900 K": [-756, -557, -358, -158]}}, "conductivity_over_relaxation_time_1e18_per_ohm_m_s": {"300 K": [0.015, 0.15, 1.5, 15], "600 K": [0.015, 0.15, 1.5, 15], "900 K": [0.014, 0.14, 1.4, 14]}, "conductivity_over_relaxation_time_by_axis_1e18_per_ohm_m_s": {"a": {"300 K": [0.0088, 0.088, 0.87, 8.7], "600 K": [0.0089, 0.089, 0.89, 9.3], "900 K": [0.0093, 0.093, 0.93, 9.6]}, "c": {"300 K": [0.028, 0.28, 2.8, 27], "600 K": [0.027, 0.27, 2.6, 25], "900 K": [0.024, 0.24, 2.4, 23]}}, "fermi_level_above_the_conduction_band_bottom_eV": {"300 K": [-0.14, -0.08, -0.02, 0.08], "600 K": [-0.33, -0.21, -0.09, 0.07], "900 K": [-0.53, -0.35, -0.17, 0.04]}, "conductivity_mass_in_electron_masses": {"300 K": [1.9, 1.9, 1.9, 1.9], "600 K": [1.9, 1.9, 1.9, 1.9], "900 K": [2.0, 2.0, 2.0, 2.0]}, "seebeck_mass_in_electron_masses": {"300 K": [4.0, 4.0, 3.9, 3.1], "600 K": [3.2, 3.2, 3.2, 2.9], "900 K": [2.8, 2.8, 2.8, 2.6]}, "highest_power_factor_over_relaxation_time_1e10_W_per_m_K2_s": {"300 K": 15, "600 K": 31, "900 K": 43}, "doping_at_that_power_factor_per_cm3": {"300 K": 4e+20, "600 K": 7e+20, "900 K": 1e+21}, "seebeck_coefficient_at_that_power_factor_microvolt_per_K": {"300 K": -167, "600 K": -168, "900 K": -174}, "gap_of_these_bands_eV": 2.62}, "structure": {"cell": {"a": 4.728, "c": 9.184}, "sites": [["Mg", "2a", 0, 0, 0], ["Nb", "4e", 0, 0, 0.3322], ["O", "4f", 0.3107, 0.3107, 0], ["O", "8j", 0.298, 0.298, 0.3247]], "relaxed_in": "r²SCAN", "starting_structure": "a guess, made by putting other elements into another crystal's structure, and relaxing or resizing it with learned potentials"}, "ground_state": {"method": "r²SCAN", "program": "dft", "energy_above_hull_meV_per_atom": 36, "magnetic_order": "none"}, "notes_on_the_results": {"notes": ["The bands have a gap of 2.62 eV, against a gap of 2.62 eV without spin–orbit coupling.", "Within 0.3 eV of their bottom, the conduction bands have minima at a point near k = (0.23, 0, 0) (4 valleys). Here k is in the reciprocal axes of the conventional cell. Valleys with a barrier of under 15 meV between them count as one. Where two bands cross, the interpolation can make the crossing look like a valley.", "The sums count the calculated bands' states within 1.2 eV of the band edges, with BoltzTraP2's limit on the Fermi function's argument (fd._FD_XMAX) set to 60. For the second set, our script finds the mean squared velocity at each energy in bins of 0.005 meV, on up to eight randomly shifted k-meshes.", "BoltzTraP2 interpolated the bands from 277 k-points that symmetry leaves distinct, and misses further points near the edges by about 1 meV. The crystal's lattice planes lie up to 9.2 Å apart, so each k-point near a band edge was put on a line of 12 across the zone, at right angles to those planes. As a check, the sums were repeated with lines of half as many, and with a Fourier series that is smoother from one line to the next, each time with other random shifts. That changes the given tables of Seebeck coefficients and conductivities by 4% or less, with a coefficient's size taken as at least 86 μV/K and at most 500.", "The highest power factor is sought among the dopings of 10¹⁷ to 10²¹ per cm³ that give the coefficient the carriers' own sign, and leave the Fermi level within 0.5 eV of the gap. At 900 K it is still rising at one of those limits.", "The remaining notes are on the crystal's structure and ground state.", "The crystal lies 36 meV per atom above another structure of this formula, a measured one (COD 9012222) in space group Pbcn."]}, "run_times": {"this_property": ["r²SCAN+SOC single point with band energies, 3 runs (18 atoms, 75 k-points): from 9 s (bands at 8 k-points) to 23 s (bands at 88 k-points) on 16 vCPUs (AMD EPYC), summing to 46 s.", "r²SCAN+SOC single point with band energies (18 atoms, 75 k-points, bands at 185 k-points): 83 s on 16 vCPUs (Intel Xeon).", "BoltzTraP2, band interpolation and Boltzmann transport, 3 runs (18 atoms, 16 bands): from 23 s (277 irreducible k-points) to 27 s (160 irreducible k-points) on 4 vCPUs (AMD EPYC), summing to 76 s.", "BoltzTraP2, band interpolation and search for valleys (18 atoms, 16 bands, 98 irreducible k-points): 2 s on 4 vCPUs (AMD EPYC).", "Together these used 40 vCPU-minutes."]}}